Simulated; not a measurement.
{"formula": "Mg2Rh3In2", "space_group": "R-3m", "property": "electric field gradients and quadrupole couplings", "method": {"name": "r²SCAN", "program": "dft", "known_error": "In our tests on 74 crystals, 83 quadrupole couplings of various elements lay typically 10% from the measured ones, and within 25% four times in five, though small ones can be far off."}, "notes": ["The gradients are for atoms at rest. Vzz is the tensor's principal value of largest size. A coupling is the size of eQVzz/h, for the isotope's tabulated quadrupole moment Q (Stone, IAEA, INDC(NDS)-0833, 2021). A site's number counts its element's sites in the structure's order.", "Spin–orbit coupling is left out, which can move the gradients at and beside In. In our tests it moved some heavy elements' by next to nothing, and Bi's in Bi₂Se₃ by over half."], "caution": "Some of these results are doubtful; see the notes after them.", "values": {"sites": {"Mg": {"Vzz_1e21_V_per_m2": -1.2, "asymmetry": 0.0, "isotope": "25Mg", "quadrupole_coupling_size_MHz": 5.79, "highest_NQR_line_MHz": 1.74}, "Rh1": {"Vzz_1e21_V_per_m2": null}, "Rh2": {"Vzz_1e21_V_per_m2": 4.25, "asymmetry": 0.0}, "In": {"Vzz_1e21_V_per_m2": 11.8, "asymmetry": 0.0, "Vzz_axis": "along c (towards a neighbouring Rh)", "isotope": "115In", "quadrupole_coupling_size_MHz": 221, "highest_NQR_line_MHz": 36.8}}}, "structure": {"cell": {"a": 4.52, "c": 20.892}, "sites": [["Mg", "6c", 0, 0, 0.1288], ["Rh", "3a", 0, 0, 0], ["Rh", "6c", 0, 0, 0.2561], ["In", "6c", 0, 0, 0.3866]], "relaxed_in": "r²SCAN", "starting_structure": "a calculated one from the Alexandria database"}, "ground_state": {"method": "r²SCAN", "program": "dft", "energy_above_hull_meV_per_atom": 107, "magnetic_order": "none"}, "notes_on_the_results": {"notes": ["In 10²¹ V/m², Vzz comes out as +0.41 (asymmetry 0.00) at Rh1. That isn't given as a value, since it changes much with the k-points.", "By Löwdin's projections, In's p orbital along the axis of Vzz holds 0.71 electrons, and the two across it 0.82 each on average. These counts move charge from anions to cations, so they compare only between sites with like neighbours, and to about 0.03 electron. In our tests an imbalance of under 0.2 electron followed the gradient poorly.", "At Mg and Rh2, a coarser mesh of k-points may change the gradient by up to a quarter, or by 0.04 × 10²¹ V/m² where it is small."]}, "run_times": {"this_property": ["r²SCAN single point with electric field gradients (7 atoms, 4,000 k-points): 14 s on 16 vCPUs (AMD EPYC).", "r²SCAN single point with electric field gradients (7 atoms, 1,568 k-points): 33 s on 4 vCPUs (Intel Xeon).", "r²SCAN single point (7 atoms, 864 k-points): 24 s on 4 vCPUs (Intel Xeon).", "Together these used 7.5 vCPU-minutes."]}}